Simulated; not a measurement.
{"formula": "Sr2IBrF2", "space_group": "P4mm", "property": "refractive index and optical absorption", "method": {"name": "r²SCAN with spin–orbit coupling, by independent particles, with the shift that would give HSE06's gap without the coupling, and without excitons, local fields or phonons", "program": "dft", "known_error": "In our tests it missed 15 measured gaps of compounds of Tl, Pb or Bi by 0.4 eV on average, mostly too low, and eight refractive indices were 4% too high."}, "notes": ["Each transition is smeared by 0.1 eV, which limits how well an onset is placed.", "The onsets rest on HSE06's gap, which is too narrow in such halides, and leave out excitons, which lower a real edge and so take back part of that error. In our tests on five, that gap lay from 1.5 eV under the measured edge of absorption to 0.3 above it.", "The remaining notes are on the crystal's structure and ground state.", "The gap of a halide in r²SCAN+rVV10 is typically 25 to 35% too narrow, by our tests.", "With spin–orbit coupling a gap in r²SCAN+rVV10 is usually too narrow, so it needn't be nearer the real one than the gap without."], "caution": "The crystal's structure or ground state is in some doubt; see the notes after the results.", "values": {"refractive_index_at_long_wavelengths": 1.82, "electronic_permittivity": 3.32, "refractive_index_at_589_nm": 1.86, "refractive_index_at_589_nm_by_polarisation": {"across c": 1.87, "along c": 1.83}, "birefringence_at_long_wavelengths": 0.037, "birefringence_at_589_nm": 0.04, "abbe_number": 36, "onset_of_direct_absorption_at_1_per_μm_eV": 5.66, "onset_above_band_gap_eV": 0.24, "onset_of_direct_absorption_at_10_per_μm_eV": 6.27, "direct_absorption_at_589_nm_per_μm": 0, "efficiency_of_an_ideal_solar_cell_0.5_μm_thick_by_direct_absorption_percent": 0.0}, "structure": {"cell": {"a": 4.22, "c": 8.033}, "sites": [["Sr", "1a", 0, 0, 0], ["Sr", "1b", 0.5, 0.5, 0.3332], ["I", "1a", 0, 0, 0.5372], ["Br", "1b", 0.5, 0.5, 0.8559], ["F", "2c", 0.5, 0, 0.1737]], "relaxed_in": "r²SCAN+rVV10", "starting_structure": "a calculated one, made by putting other elements into a structure from the Materials Project or the Crystallography Open Database and relaxing it with the learned potential PET-OMat"}, "ground_state": {"method": "r²SCAN+rVV10", "program": "dft", "energy_above_hull_meV_per_atom": 7, "magnetic_order": "none"}, "notes_on_the_results": {"notes": ["Every transition is moved up by 0.54 eV, which without the coupling would make the least direct gap 5.74 eV, as in HSE06. The coupling narrows r²SCAN's least direct gap by 0.31 eV, to 4.88 eV, which the shift makes 5.42 eV. It narrows r²SCAN's band gap by 0.31 eV, and the same change turns the 5.74 eV in HSE06 into 5.42 eV.", "Some polarisation reaches 1 per μm at 5.58 eV, and at 5.81 eV all of them do, a spread of 0.23 eV. By axis, it is first reached at 5.58 eV across c and 5.81 eV along c.", "Up to 12 eV, the mean ε₂, smoothed by 0.1 eV, has a peak of 7.1 at 8.0 eV.", "Without the coupling, by the same functional and shift, absorption would reach 1 per μm at 5.85 eV, which is 0.11 eV above its band gap of 5.74 eV; the spread between polarisations would be 0.31 eV; the index at 589 nm would be 1.85; the Abbe number would be 36.1; a film's efficiency would be 0.0%.", "The remaining notes are on the crystal's structure and ground state.", "The crystal's strongest bonds, judged by their lengths, formed layers before its relaxation, and now form a three-dimensional network."]}, "run_times": {"this_property": ["r²SCAN single point, 2 runs (6 atoms): 8 s (64 k-points) and 14 s (294 k-points) on 4 vCPUs (Intel Xeon).", "r²SCAN single point with band energies, 2 runs (6 atoms, 64 k-points): 5 s (bands at 3 k-points) and 12 s (bands at 63 k-points) on 4 vCPUs (AMD EPYC).", "HSE06 single point with band energies (6 atoms, 75 k-points, bands at 3 k-points): 20 s on 16 vCPUs (Intel Xeon).", "r²SCAN+SOC single point with band energies (6 atoms, 64 k-points, with a search for the band edges over many further k-points): 7 s on 16 vCPUs (AMD EPYC).", "r²SCAN+SOC single point with independent-particle optics (6 atoms, 128 k-points, 16,000-point k-mesh for the optics, 132 bands): 6.5 min on 16 vCPUs (AMD EPYC).", "r²SCAN single point with independent-particle optics (6 atoms, 128 k-points, 16,000-point k-mesh for the optics, 66 bands): 73 s on 16 vCPUs (AMD EPYC).", "r²SCAN single point with independent-particle optics (6 atoms, 128 k-points, 66 bands, k·p interpolation between the k-points): 30 s on 4 vCPUs (AMD EPYC).", "Together these used 2.3 vCPU-hours."]}}